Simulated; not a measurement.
{"formula": "SrPdSn", "space_group": "C2/m", "property": "electric field gradients and quadrupole couplings", "method": {"name": "r²SCAN", "program": "our DFT code", "known_error": "In our tests on 74 crystals, 83 quadrupole couplings of various elements lay typically 10% from the measured ones, and within 25% four times in five, though small ones can be far off."}, "notes": ["The gradients are for atoms at rest. Vzz is the tensor's principal value of largest size. A coupling is the size of eQVzz/h, for the isotope's tabulated quadrupole moment Q (Stone, IAEA, INDC(NDS)-0833, 2021).", "Spin–orbit coupling is left out, which can move the gradients at and beside Sn. In our tests it moved some heavy elements' by next to nothing, and Bi's in Bi₂Se₃ by over half.", "The gradient at Pd is what is left of large parts that cancel. In our repeats of gradients over 0.3 × 10²¹ V/m² that passed our other checks, our DFT code's and VASP's sizes differed by over a quarter at 3 of 36 sites of Pd and 12 of 55 of Pt."], "caution": "Some of these results are doubtful; see the notes after them.", "structure": {"cell": {"a": 12.043, "b": 4.701, "c": 5.741, "beta": 99.6}, "sites": [["Sr", "4i", 0.1185, 0, 0.3216], ["Pd", "4i", 0.2025, 0, 0.8656], ["Sn", "4i", 0.4027, 0, 0.1713]], "relaxed_in": "r²SCAN", "starting_structure": "a calculated one from the Alexandria database"}, "values": {"sites": {"Sr": {"Vzz_1e21_V_per_m2": -3.32, "asymmetry": 0.07, "isotope": "87Sr", "quadrupole_coupling_size_MHz": 24.5, "highest_NQR_line_MHz": 4.08}, "Pd": {"Vzz_1e21_V_per_m2": 13.2, "asymmetry": 0.5, "Vzz_axis": "towards a neighbouring Sr", "isotope": "105Pd", "quadrupole_coupling_size_MHz": 211, "highest_NQR_line_MHz": 60.6}, "Sn": {"Vzz_1e21_V_per_m2": 15.7, "asymmetry": 0.96}}}, "ground_state": {"method": "r²SCAN", "program": "our DFT code", "energy_above_hull_meV_per_atom": 21, "magnetic_order": "none"}, "notes_on_the_results": {"notes": ["By Löwdin's projections, Pd's d orbitals hold 9.39 electrons, and dxy + dx²−y² − (dxz + dyz)/2 − dz² is −0.11, with z along the axis of Vzz. These counts move charge from anions to cations, so they compare only between sites with like neighbours, and to about 0.03 electron. A positive imbalance makes Vzz more positive, but uneven p orbitals, which aren't counted, often outweigh it.", "At Sr and Sn, a coarser mesh of k-points may change the gradient by up to a quarter, or by 0.04 × 10²¹ V/m² where it is small.", "Where the asymmetry is near 1, Vzz's sign and axis say little.", "The remaining notes are on the crystal's structure and ground state.", "The crystal lies 21 meV per atom above another structure of this formula, one from Alexandria in space group P2_1/c."]}, "run_times": {"this_property": ["Our DFT code, r²SCAN single point with electric field gradients, 2 runs (6 atoms): 21 s (1,200 k-points) and 38 s (2,592 k-points) on 16 vCPUs (Intel Xeon).", "Our DFT code, r²SCAN single point (6 atoms, 576 k-points): 47 s on 4 vCPUs (Intel Xeon).", "Together these used 19 vCPU-minutes."]}}